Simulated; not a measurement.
{"formula": "La4Ti3O12", "space_group": "R-3", "property": "vacancy", "of": {"defect": "Ti vacancy", "site": ["Ti", "6c", 0, 0, 0.4245], "charge": 0}, "method": {"name": "r²SCAN supercell, relaxed in a fixed cell", "program": "dft", "known_error": "In 25 pure metals the vacancy's energy was 0.3 eV from the measured one on average and up to 1.1 eV off, and five vacancies other than O's in compounds with a gap were 0.2 to 1.1 eV too low; no alloy or metallic compound was checked, and of magnetic compounds only two oxides, whose O vacancies were 0.3 and 0.9 eV too high."}, "notes": ["It is in a supercell of 76 atoms that repeats every 10.8 Å.", "In the compound the chemical potential of Ti is at most its element's, and wherever it is lower, the vacancy costs less by as much.", "Only the neutral defect was calculated, though in a crystal with a gap a charged one may cost less.", "An element's sites are numbered in the order in which the structure lists them.", "The remaining notes are on the crystal's structure and ground state.", "In a wide-gap oxide of Ti, V, Nb, Ta, Mo or W, the gap in r²SCAN is typically 0 to 15% below the measured edge of absorption, by our tests."], "caution": "Some of these results are doubtful; see the notes after them.", "structure": {"cell": {"a": 5.562, "c": 26.213}, "sites": [["La", "6c", 0, 0, 0.134], ["La", "6c", 0, 0, 0.2877], ["Ti", "3a", 0, 0, 0], ["Ti", "6c", 0, 0, 0.4245], ["O", "18f", -0.001, 0.4408, 0.2921], ["O", "18f", 0.0057, 0.5698, 0.8778]], "relaxed_in": "r²SCAN", "starting_structure": "a measured one from the Crystallography Open Database"}, "values": {"formation_energy_with_its_atom_put_in_its_element_eV": 13.37, "the_same_with_no_atom_moved_eV": 16.84, "element_as": "ω-Ti (space group P6/mmm, lower in r²SCAN than its usual form)", "change_of_net_moment_muB": 2.0}, "ground_state": {"method": "r²SCAN", "program": "dft", "energy_above_hull_meV_per_atom": 9, "magnetic_order": "none"}, "notes_on_the_results": {"notes": ["Of the sites that DFT relaxed, the cheapest is Ti2.", "Relaxing moves the nearest atoms: 6 O by between 1.03 Å inwards and 0.40 Å outwards. That counts only the distance from the site, and the whole move is up to 1.75 Å. The distances that shorten by 0.4 Å or more, to under 3.6 Å, are 1 La–O from 2.93 to 2.51 Å, 1 O–O from 2.90 to 1.25 Å, 1 La–O from 4.87 to 3.25 Å, 1 O–Ti from 3.56 to 3.12 Å, 1 O–O from 2.90 to 2.27 Å, 1 O–O from 3.94 to 2.77 Å and 1 more, which may include new bonds.", "The crystal's gap in r²SCAN is 3.44 eV, and the vacancy leaves 2.0 empty states in it, about 1.6 eV above the valence band. Its filled levels lie up to about 0.2 eV above the valence band.", "Many real oxides, nitrides and halides trap a hole on one or two anions beside a cation's vacancy, and a functional without exact exchange tends to spread it. So such a vacancy's empty levels may lie much deeper in the gap, and nothing here shows that it is a shallow acceptor.", "A learned potential (PET-OMat) gave DFT its first guesses. It also pushed the atoms around this vacancy to look for other minima, and the lowest that it reached in that way led DFT to a higher form. 11 further starting structures for DFT had a new bond or two between the vacancy's anions. Those gave no clearly lower form. Each guess in which two O had paired was also relaxed with spin on them from its first step. That gave the lowest form. Such a search can miss a still lower form. Also relaxed: Ti2 from a pushed guess, 0.11 eV higher (its largest move is O's 1.68 Å, its shortest new contact is O–O at 1.42 Å and its highest filled level lies about 0.4 eV above the valence band); Ti1 from a pushed guess, 0.57 eV higher (its largest move is O's 1.39 Å and its shortest new contact is O–O at 1.43 Å); Ti2 from a starting structure with bonded anions, 0.64 eV higher (its largest move is O's 1.02 Å, its shortest new contact is O–O at 1.46 Å and its highest filled level lies about 0.5 eV above the valence band); Ti2 from a starting structure with bonded anions, 0.88 eV higher; Ti1 from a starting structure with spin from the first step on a guess's pair of O, 1.03 eV higher; Ti1 from a starting structure with bonded anions, 1.08 eV higher; Ti1 from a starting structure with bonded anions, 1.15 eV higher; Ti1 from a starting structure with bonded anions, 1.52 eV higher; Ti2 from the undistorted crystal, 1.84 eV higher; Ti2 from a starting structure with bonded anions, 1.99 eV higher; Ti1 from a starting structure with bonded anions, 2.13 eV higher; Ti1 from the undistorted crystal, 2.82 eV higher. Part of that comparison is only on the relaxation's coarser k-points."]}, "run_times": {"this_property": ["The learned potential PET-OMat, relaxations of a supercell with a vacancy (75 atoms, 2 defect positions): 2.0 min on 16 vCPUs (AMD EPYC).", "r²SCAN relaxation in a fixed cell, 21 runs (75 atoms, 9 k-points): from 17 s (7 steps) to 8.1 min (spin-polarised, 10 steps) on 16 vCPUs, summing to 43 min.", "r²SCAN relaxation in a fixed cell (76 atoms, 9 k-points, 6 steps): 3.4 min on 4 vCPUs (Intel Xeon).", "r²SCAN single point, 38 runs (75 atoms): from 17 s (9 k-points) to 2.6 min (9 k-points, spin-polarised) on 16 vCPUs, summing to 34 min.", "r²SCAN single point, 8 runs: from 8 s (19 atoms, 36 k-points) to 6.1 min (75 atoms, 9 k-points, spin-polarised) on 4 vCPUs, summing to 27 min.", "Together these used 23 vCPU-hours.", "Its runs, timed or not, include those on the perfect crystal, but not any shared ones behind its element's energy."]}}